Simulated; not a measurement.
{"formula": "Mg2NiAg", "space_group": "P4/mmm", "property": "magnetic moments under pressure", "method": {"name": "r²SCAN, from cells of slightly less and more volume with the shape and atoms relaxed, at 0 K", "program": "dft", "known_error": "In our tests of r²SCAN on three strongly magnetic metals, the net moment's fall with pressure was within 12% of the measured one in two of them, but three times too small in YFe₂, and in 29 crystals whose d ln m/d ln V was 1 or more, another meta-GGA found no magnetic order in half, and typically differed by a factor of two in the rest."}, "caution": "Some of these results are doubtful; see the notes after them.", "structure": {"cell": {"a": 3.062, "c": 6.785}, "sites": [["Mg", "2g", 0, 0, 0.2217], ["Ni", "1c", 0.5, 0.5, 0], ["Ag", "1d", 0.5, 0.5, 0.5]], "relaxed_in": "r²SCAN", "starting_structure": "a calculated one, made by putting other elements into a structure from the Materials Project or the Crystallography Open Database and relaxing it with the learned potential PET-OMat"}, "values": {"log_moment_slope_with_log_volume": null, "hydrostatic_bulk_modulus_GPa": 79.3}, "ground_state": {"method": "r²SCAN", "program": "dft", "energy_above_hull_meV_per_atom": 42, "magnetic_order": "antiferromagnetic", "kind_of_order_is_decided_in_this_method": false}, "notes_on_the_results": {"notes": ["With 2% less and more volume (steps of 0.02 in ln V), and the shape and atoms relaxed, in the same magnetic order, the pressure changes by +1.65 and −1.52 GPa, which is a bulk modulus of 79.3 GPa. Each 1% of volume changes a by 0.18% and c by 0.64%.", "The integral of the spin density's size, which is 0.13 μB per atom, changes by −3.19% when squeezed and by +1.82% when stretched. Those make no single slope, as where the spin state changes. The squeezed side alone gives a d ln m/d ln V of 1.60 and the stretched side 0.91, and neither counts as a result.", "The remaining notes are on the crystal's structure and ground state.", "Learned potentials relaxed some other structures of this formula and put them higher, and DFT didn't calculate them, so one may still be lower.", "The magnetic order is undecided, since the lowest states are too close to rank with confidence. DFT often gives a metal weak moments that the real one lacks, so this one's may not be real."]}, "run_times": {"this_property": ["r²SCAN relaxation in a fixed cell, 7 runs (8 atoms, 676 k-points, spin-polarised): from 15 s (1 step) to 27 s (3 steps) on 16 vCPUs (AMD EPYC), summing to 2.2 min."]}}